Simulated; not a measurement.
{"formula": "K2NiCrSe4", "space_group": "Fddd", "property": "orbital make-up of the electronic states", "method": {"name": "r²SCAN+rVV10, with Löwdin's projections of the states", "program": "our DFT code", "known_error": "In our tests on 61 crystals, our DFT code and VASP agreed within 0.05 eV on a centre and 1 point on a share nine times in ten, but another choice of orbitals often changes a share by 10 to 60% of itself, and typically moves a centre by 0.1 eV, or by 0.3 for an early metal's d and 0.7 for a metal's p."}, "notes": ["Our DFT code projects the states on free atoms' orbitals, made orthogonal by Löwdin's method, and our own script averages over energy, so counts and shares are approximate.", "A shell's centre is the mean energy of the middle 80% of its filled states, over all its element's atoms, and its marks are the means around their 10% and 90% points. Its count includes its share of the bonds, so a formally empty shell has one too.", "Energies are from the Fermi level, and states are counted down to −12 eV, or −17 for K 3p, Cr 3d and Se 4p. A shell may have gaps between its marks, so its centre is a mean and needn't be a level. Weight in a distant band can pull a mark far out, and the centre too.", "Densities of states are of both spins, and are converged to about 5%, except beside narrow peaks and in dips. Those at the Fermi level are averaged over about 0.1 eV, so beside a steep edge they take in its tail.", "The empty d shell of K isn't projected on, though those of Ca, Sr and Ba are. So the other atoms' figures take in part of that weight, and can read up to about a fifth higher than they would beside one of those three.", "The rest of the states lies in shells that aren't named, such as most elements' outer s, or in no orbital, as between the atoms. Most metals' empty p shells aren't projected on, so their neighbours' counts and shares take in part of that weight.", "These states are calculated without spin–orbit coupling, which would split Se 4p.", "The remaining notes are on the crystal's structure and ground state.", "Without a U, r²SCAN+rVV10 can turn an insulating sulfide or selenide with moments into a metal, as r²SCAN did GaV₄S₈ in our tests, though most such metals had no gap in HSE06 either.", "r²SCAN+rVV10 can give a metal moments that are too large, or that the real one lacks, and can choose the wrong order."], "structure": {"origin_choice": 2, "cell": {"a": 5.497, "b": 12.892, "c": 23.324}, "sites": [["K", "16g", 0.125, 0.125, 0.4454], ["Ni", "8a", 0.125, 0.125, 0.125], ["Cr", "8b", 0.125, 0.125, 0.625], ["Se", "32h", 0.1188, 0.2731, 0.9315]], "relaxed_in": "r²SCAN+rVV10", "starting_structure": "a calculated one from the Alexandria database"}, "values": {"filled_shells": {"K 3p": {"electrons_per_atom": 6.0, "centre_eV": -14.01, "lower_mark_eV": -14.2, "upper_mark_eV": -13.7}, "Ni 3d": {"electrons_per_atom": 8.7, "centre_eV": -2.18, "lower_mark_eV": -3.9, "upper_mark_eV": -0.5}, "Cr 3d": {"electrons_per_atom": 5.0, "centre_eV": -2.51, "lower_mark_eV": -5.1, "upper_mark_eV": -0.6}, "Se 4p": {"electrons_per_atom": 4.7, "centre_eV": -2.87, "lower_mark_eV": -4.4, "upper_mark_eV": -0.7}}, "states_at_the_fermi_level_per_eV_per_atom": 0.39, "mean_states_per_eV_per_atom_in_ranges_from_the_fermi_level": {"−1.5 to 0 eV": 0.72, "−0.3 to 0 eV": 0.56, "0 to 0.3 eV": 0.35, "0 to 1.5 eV": 0.31}, "shares_at_the_fermi_level_percent": {"Se 4p": 49, "Ni 3d": 27, "Cr 3d": 20, "the rest": 4}, "states_at_the_fermi_level_per_eV_per_atom_of_its_element": {"Ni 3d": 0.84, "Cr 3d": 0.63, "Se 4p": 0.38}}, "ground_state": {"method": "r²SCAN+rVV10", "program": "our DFT code", "energy_above_hull_meV_per_atom": 99, "magnetic_order": "ferrimagnetic", "kind_of_order_is_decided_in_this_method": false}, "notes_on_the_results": {"notes": ["Within 1.5 eV of the Fermi level the density of states, per eV and atom and averaged over about 0.1 eV, is highest (1.03) at −1.45 eV. Within 1.5 eV of the Fermi level it is lowest (0.17) at +0.55 eV."]}, "run_times": {"this_property": ["Our DFT code, r²SCAN+rVV10 single point with density of states (16 atoms, 7×7×7 k-mesh, 13×13×13 k-mesh for the density of states, spin-polarised): 6.0 min on 16 vCPUs (Intel Xeon)."]}}